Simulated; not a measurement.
{"formula": "ScCoPtAl", "space_group": "F-43m", "property": "plasma frequency and Fermi velocity", "method": {"name": "r²SCAN", "program": "The DFT code and BoltzTraP2 26.3.1", "known_error": "In our tests on 28 metals, its plasma frequencies missed the measured ones by 13% in the median and were mostly too high, most of all in the magnets Fe and FeSn, at 1.7 and 2.6 times the measured."}, "notes": ["BoltzTraP2 interpolated the bands from 168 irreducible k-points. The sums over the Fermi surface are at 300 K, without spin–orbit coupling, averaged over magnetic domains. The plasma frequency is Drude's, unscreened. All electrons are taken to have one mean free path λ, which isn't calculated. Correlations that make electrons heavier are left out.", "These are the figures of the magnetic order that is given, and can change much with that order.", "The remaining notes are on the crystal's structure and ground state.", "r²SCAN puts the magnetic metals Cr, Fe and Co too low in energy beside many of their compounds, so one that has been made can seem unstable, most of all where that element is among its competing phases.", "r²SCAN can give a metal moments that are too large, or that the real one lacks, and can choose the wrong order."], "values": {"plasma_frequency_eV": 4.11, "rms_fermi_velocity_1e5_m_per_s": 5.82, "resistivity_times_mean_free_path_1e-16_ohm_m2": 17.8}, "structure": {"cell": {"a": 6.199}, "sites": [["Sc", "4a", 0, 0, 0], ["Co", "4c", 0.25, 0.25, 0.25], ["Pt", "4d", 0.75, 0.75, 0.75], ["Al", "4b", 0.5, 0.5, 0.5]], "relaxed_in": "r²SCAN", "starting_structure": "a calculated one from the Open Quantum Materials Database"}, "ground_state": {"method": "r²SCAN", "program": "dft", "energy_above_hull_meV_per_atom": 27, "magnetic_order": "antiferromagnetic"}, "notes_on_the_results": {"notes": ["On their own k-mesh, these sums have 0.28 states per eV and atom at the Fermi level."]}, "run_times": {"this_property": ["r²SCAN single point with band energies, 3 runs (8 atoms, 2,048 k-points, spin-polarised): from 17 s (bands at 168 k-points) to 54 s (bands at 320 k-points) on 16 vCPUs, summing to 1.9 min.", "BoltzTraP2, band interpolation and Boltzmann transport, 2 runs (8 atoms, 8 bands): 11 s (75 irreducible k-points) and 13 s (168 irreducible k-points) on 4 vCPUs (AMD EPYC).", "Together these used 31 vCPU-minutes."]}}